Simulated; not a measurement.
{"formula": "CaAl2O4", "space_group": "P2_1", "property": "infrared spectrum", "method": {"name": "r²SCAN, from the harmonic vibrations at Γ and the Born charges", "program": "dft", "known_error": "In our tests of r²SCAN on 200 measured infrared and Raman lines of 41 crystals, half of the frequencies were within 1.6% and nine in ten within 7%, soft ones worst, but no intensity was compared with a measurement."}, "notes": ["By symmetry, the optical modes are 41A + 40B, seen in both Raman and infrared spectra.", "Only a few kinds of bond are examined in naming a mode's motion, so it may also stretch others.", "The lines are at their harmonic, transverse frequencies. Stability away from Γ wasn't calculated. Intensities are areas, averaged over directions and for a mole of the formula as it's written. A relative one has the largest as 100. Brackets give the direction of the field that is absorbed. Only the main shares of the kinetic energy are given.", "The remaining notes are on the crystal's structure and ground state.", "The gap in r²SCAN is typically 20 to 30% too narrow, by our tests."], "caution": "Some of these results are doubtful; see the notes after them.", "values": {"infrared_active_lines": 81, "strongest_line_cm-1": 826, "its_intensity_km_per_mol": 397, "total_intensity_km_per_mol": 4405, "highest_polar_longitudinal_frequency_cm-1": 941, "lines": [{"frequency_cm-1": 90, "symmetry": "B (⊥ b)", "relative_intensity": 0, "raman_active": true, "kinetic_energy": "O 48%, Ca 32%, Al 20%"}, {"frequency_cm-1": 93, "symmetry": "A (∥ b)", "relative_intensity": 3, "raman_active": true, "kinetic_energy": "O 72%, Al 19%"}, {"frequency_cm-1": 107, "symmetry": "A (∥ b)", "relative_intensity": 11, "raman_active": true, "kinetic_energy": "O 64%, Al 21%"}, {"frequency_cm-1": 110, "symmetry": "B (⊥ b)", "relative_intensity": 4, "raman_active": true, "kinetic_energy": "O 74%, Al 17%"}, {"frequency_cm-1": 121, "symmetry": "A (∥ b)", "relative_intensity": 0, "raman_active": true, "kinetic_energy": "O 48%, Ca 28%, Al 24%"}, {"frequency_cm-1": 129, "symmetry": "A (∥ b)", "relative_intensity": 1, "raman_active": true, "kinetic_energy": "Ca 74%, O 16%"}, {"frequency_cm-1": 138, "symmetry": "B (⊥ b)", "relative_intensity": 6, "raman_active": true, "kinetic_energy": "O 64%, Ca 18%, Al 18%"}, {"frequency_cm-1": 153, "symmetry": "B (⊥ b)", "relative_intensity": 18, "raman_active": true, "kinetic_energy": "Ca 77%, O 17%"}, {"frequency_cm-1": 157, "symmetry": "A (∥ b)", "relative_intensity": 6, "raman_active": true, "kinetic_energy": "Ca 46%, O 38%, Al 17%"}, {"frequency_cm-1": 162, "symmetry": "A (∥ b)", "relative_intensity": 1, "raman_active": true, "kinetic_energy": "Ca 80%"}, {"frequency_cm-1": 167, "symmetry": "B (⊥ b)", "relative_intensity": 4, "raman_active": true, "kinetic_energy": "Ca 44%, O 40%, Al 16%"}, {"frequency_cm-1": 181, "symmetry": "A (∥ b)", "relative_intensity": 0, "raman_active": true, "kinetic_energy": "Ca 58%, O 29%"}, {"frequency_cm-1": 183, "symmetry": "B (⊥ b)", "relative_intensity": 0, "raman_active": true, "kinetic_energy": "Ca 55%, O 36%"}, {"frequency_cm-1": 194, "symmetry": "A (∥ b)", "relative_intensity": 3, "raman_active": true, "kinetic_energy": "Ca 71%, O 19%"}, {"frequency_cm-1": 197, "symmetry": "A (∥ b)", "relative_intensity": 0, "raman_active": true, "kinetic_energy": "O 64%, Ca 21%, Al 15%"}, {"frequency_cm-1": 203, "symmetry": "B (⊥ b)", "relative_intensity": 9, "raman_active": true, "kinetic_energy": "O 59%, Ca 32%"}, {"frequency_cm-1": 207, "symmetry": "A (∥ b)", "relative_intensity": 14, "raman_active": true, "kinetic_energy": "O 68%, Ca 21%"}, {"frequency_cm-1": 208, "symmetry": "B (⊥ b)", "relative_intensity": 13, "raman_active": true, "kinetic_energy": "Ca 42%, O 41%, Al 17%"}, {"frequency_cm-1": 219, "symmetry": "A (∥ b)", "relative_intensity": 15, "raman_active": true, "kinetic_energy": "Ca 40%, O 34%, Al 26%"}, {"frequency_cm-1": 221, "symmetry": "B (⊥ b)", "relative_intensity": 17, "raman_active": true, "kinetic_energy": "Ca 52%, O 31%, Al 17%"}, {"frequency_cm-1": 229, "symmetry": "A (∥ b)", "relative_intensity": 2, "raman_active": true, "kinetic_energy": "O 56%, Al 37%"}, {"frequency_cm-1": 241, "symmetry": "B (⊥ b)", "relative_intensity": 11, "raman_active": true, "kinetic_energy": "O 55%, Ca 23%, Al 22%"}, {"frequency_cm-1": 248, "symmetry": "A (∥ b)", "relative_intensity": 1, "raman_active": true, "kinetic_energy": "O 57%, Al 23%, Ca 20%"}, {"frequency_cm-1": 263, "symmetry": "B (⊥ b)", "relative_intensity": 22, "raman_active": true, "kinetic_energy": "Ca 46%, O 42%"}, {"frequency_cm-1": 264, "symmetry": "A (∥ b)", "relative_intensity": 4, "raman_active": true, "kinetic_energy": "O 53%, Al 35%"}, {"frequency_cm-1": 268, "symmetry": "A (∥ b)", "relative_intensity": 0, "raman_active": true, "kinetic_energy": "O 54%, Al 23%, Ca 23%"}, {"frequency_cm-1": 270, "symmetry": "B (⊥ b)", "relative_intensity": 0, "raman_active": true, "kinetic_energy": "O 52%, Al 34%"}, {"frequency_cm-1": 286, "symmetry": "B (⊥ b)", "relative_intensity": 3, "raman_active": true, "kinetic_energy": "O 53%, Al 31%, Ca 16%"}, {"frequency_cm-1": 287, "symmetry": "B (⊥ b)", "relative_intensity": 0, "raman_active": true, "kinetic_energy": "O 61%, Al 28%"}, {"frequency_cm-1": 299, "symmetry": "B (⊥ b)", "relative_intensity": 7, "raman_active": true, "kinetic_energy": "O 57%, Al 25%, Ca 18%"}, {"frequency_cm-1": 303, "symmetry": "A (∥ b)", "relative_intensity": 0, "raman_active": true, "kinetic_energy": "O 78%, Al 18%"}, {"frequency_cm-1": 307, "symmetry": "B (⊥ b)", "relative_intensity": 0, "raman_active": true, "kinetic_energy": "O 57%, Al 22%, Ca 21%"}, {"frequency_cm-1": 326, "symmetry": "B (⊥ b)", "relative_intensity": 0, "raman_active": true, "kinetic_energy": "O 54%, Al 30%, Ca 15%"}, {"frequency_cm-1": 336, "symmetry": "A (∥ b)", "relative_intensity": 0, "raman_active": true, "kinetic_energy": "O 59%, Al 23%, Ca 19%"}, {"frequency_cm-1": 356, "symmetry": "A (∥ b)", "relative_intensity": 0, "raman_active": true, "kinetic_energy": "O 65%, Al 32%"}, {"frequency_cm-1": 364, "symmetry": "A (∥ b)", "relative_intensity": 0, "raman_active": true, "kinetic_energy": "O 70%, Al 25%"}, {"frequency_cm-1": 371, "symmetry": "B (⊥ b)", "relative_intensity": 13, "raman_active": true, "kinetic_energy": "O 75%, Al 22%"}, {"frequency_cm-1": 375, "symmetry": "A (∥ b)", "relative_intensity": 0, "raman_active": true, "kinetic_energy": "O 73%, Al 24%"}, {"frequency_cm-1": 394, "symmetry": "A (∥ b)", "relative_intensity": 5, "raman_active": true, "kinetic_energy": "O 68%, Al 26%"}, {"frequency_cm-1": 395, "symmetry": "B (⊥ b)", "relative_intensity": 1, "raman_active": true, "kinetic_energy": "O 70%, Al 28%"}, {"frequency_cm-1": 400, "symmetry": "B (⊥ b)", "relative_intensity": 57, "raman_active": true, "kinetic_energy": "O 62%, Al 36%"}, {"frequency_cm-1": 413, "symmetry": "A (∥ b)", "relative_intensity": 21, "raman_active": true, "kinetic_energy": "O 50%, Al 48%"}, {"frequency_cm-1": 420, "symmetry": "B (⊥ b)", "relative_intensity": 1, "raman_active": true, "kinetic_energy": "O 67%, Al 29%"}, {"frequency_cm-1": 428, "symmetry": "B (⊥ b)", "relative_intensity": 15, "raman_active": true, "kinetic_energy": "O 51%, Al 47%"}, {"frequency_cm-1": 430, "symmetry": "A (∥ b)", "relative_intensity": 15, "raman_active": true, "kinetic_energy": "O 59%, Al 41%"}, {"frequency_cm-1": 446, "symmetry": "B (⊥ b)", "relative_intensity": 10, "raman_active": true, "kinetic_energy": "O 49%, Al 49%"}, {"frequency_cm-1": 449, "symmetry": "A (∥ b)", "relative_intensity": 1, "raman_active": true, "kinetic_energy": "O 74%, Al 22%"}, {"frequency_cm-1": 454, "symmetry": "A (∥ b)", "relative_intensity": 0, "raman_active": true, "kinetic_energy": "O 62%, Al 35%"}, {"frequency_cm-1": 459, "symmetry": "B (⊥ b)", "relative_intensity": 24, "raman_active": true, "kinetic_energy": "O 73%, Al 23%"}, {"frequency_cm-1": 510, "symmetry": "B (⊥ b)", "relative_intensity": 1, "raman_active": true, "kinetic_energy": "O 80%, Al 19%"}, {"frequency_cm-1": 514, "symmetry": "A (∥ b)", "relative_intensity": 1, "raman_active": true, "kinetic_energy": "O 91%"}, {"frequency_cm-1": 532, "symmetry": "B (⊥ b)", "relative_intensity": 2, "raman_active": true, "kinetic_energy": "O 84%"}, {"frequency_cm-1": 545, "symmetry": "A (∥ b)", "relative_intensity": 1, "raman_active": true, "kinetic_energy": "O 60%, Al 40%"}, {"frequency_cm-1": 586, "symmetry": "B (⊥ b)", "relative_intensity": 5, "raman_active": true, "kinetic_energy": "O 59%, Al 40%"}, {"frequency_cm-1": 608, "symmetry": "A (∥ b)", "relative_intensity": 2, "raman_active": true, "kinetic_energy": "Al 51%, O 49%", "motion": "stretches Al–O"}, {"frequency_cm-1": 609, "symmetry": "A (∥ b)", "relative_intensity": 10, "raman_active": true, "kinetic_energy": "Al 58%, O 41%", "motion": "stretches Al–O"}, {"frequency_cm-1": 623, "symmetry": "B (⊥ b)", "relative_intensity": 23, "raman_active": true, "kinetic_energy": "Al 73%, O 27%", "motion": "stretches Al–O"}, {"frequency_cm-1": 645, "symmetry": "A (∥ b)", "relative_intensity": 1, "raman_active": true, "kinetic_energy": "O 60%, Al 40%", "motion": "stretches Al–O"}, {"frequency_cm-1": 650, "symmetry": "B (⊥ b)", "relative_intensity": 88, "raman_active": true, "kinetic_energy": "Al 59%, O 41%", "motion": "stretches Al–O"}, {"frequency_cm-1": 660, "symmetry": "A (∥ b)", "relative_intensity": 84, "raman_active": true, "kinetic_energy": "Al 58%, O 41%", "motion": "stretches Al–O"}, {"frequency_cm-1": 665, "symmetry": "A (∥ b)", "relative_intensity": 6, "raman_active": true, "kinetic_energy": "Al 61%, O 39%", "motion": "stretches Al–O"}, {"frequency_cm-1": 669, "symmetry": "B (⊥ b)", "relative_intensity": 0, "raman_active": true, "kinetic_energy": "Al 56%, O 43%", "motion": "stretches Al–O"}, {"frequency_cm-1": 702, "symmetry": "B (⊥ b)", "relative_intensity": 40, "raman_active": true, "kinetic_energy": "Al 61%, O 39%", "motion": "stretches Al–O"}, {"frequency_cm-1": 721, "symmetry": "A (∥ b)", "relative_intensity": 2, "raman_active": true, "kinetic_energy": "Al 52%, O 47%", "motion": "stretches Al–O"}, {"frequency_cm-1": 725, "symmetry": "B (⊥ b)", "relative_intensity": 13, "raman_active": true, "kinetic_energy": "O 53%, Al 47%", "motion": "stretches Al–O"}, {"frequency_cm-1": 759, "symmetry": "B (⊥ b)", "relative_intensity": 62, "raman_active": true, "kinetic_energy": "O 84%, Al 16%", "motion": "stretches Al–O"}, {"frequency_cm-1": 776, "symmetry": "A (∥ b)", "relative_intensity": 54, "raman_active": true, "kinetic_energy": "O 70%, Al 30%", "motion": "stretches Al–O"}, {"frequency_cm-1": 780, "symmetry": "A (∥ b)", "relative_intensity": 6, "raman_active": true, "kinetic_energy": "O 70%, Al 30%", "motion": "stretches Al–O"}, {"frequency_cm-1": 789, "symmetry": "B (⊥ b)", "relative_intensity": 26, "raman_active": true, "kinetic_energy": "O 69%, Al 31%", "motion": "stretches Al–O"}, {"frequency_cm-1": 795, "symmetry": "B (⊥ b)", "relative_intensity": 69, "raman_active": true, "kinetic_energy": "O 74%, Al 25%", "motion": "stretches Al–O"}, {"frequency_cm-1": 800, "symmetry": "A (∥ b)", "relative_intensity": 18, "raman_active": true, "kinetic_energy": "O 71%, Al 29%", "motion": "stretches Al–O"}, {"frequency_cm-1": 813, "symmetry": "A (∥ b)", "relative_intensity": 22, "raman_active": true, "kinetic_energy": "O 72%, Al 28%", "motion": "stretches Al–O"}, {"frequency_cm-1": 826, "symmetry": "B (⊥ b)", "relative_intensity": 100, "raman_active": true, "kinetic_energy": "O 73%, Al 27%", "motion": "stretches Al–O"}, {"frequency_cm-1": 827, "symmetry": "A (∥ b)", "relative_intensity": 48, "raman_active": true, "kinetic_energy": "O 70%, Al 30%", "motion": "stretches Al–O"}, {"frequency_cm-1": 844, "symmetry": "A (∥ b)", "relative_intensity": 2, "raman_active": true, "kinetic_energy": "O 78%, Al 22%", "motion": "stretches Al–O"}, {"frequency_cm-1": 846, "symmetry": "B (⊥ b)", "relative_intensity": 49, "raman_active": true, "kinetic_energy": "O 77%, Al 23%", "motion": "stretches Al–O"}, {"frequency_cm-1": 866, "symmetry": "B (⊥ b)", "relative_intensity": 7, "raman_active": true, "kinetic_energy": "O 72%, Al 27%", "motion": "stretches Al–O"}, {"frequency_cm-1": 878, "symmetry": "A (∥ b)", "relative_intensity": 0, "raman_active": true, "kinetic_energy": "O 80%, Al 20%", "motion": "stretches Al–O"}, {"frequency_cm-1": 887, "symmetry": "B (⊥ b)", "relative_intensity": 16, "raman_active": true, "kinetic_energy": "O 76%, Al 24%", "motion": "stretches Al–O"}, {"frequency_cm-1": 889, "symmetry": "A (∥ b)", "relative_intensity": 4, "raman_active": true, "kinetic_energy": "O 80%, Al 20%", "motion": "stretches Al–O"}, {"frequency_cm-1": 895, "symmetry": "B (⊥ b)", "relative_intensity": 4, "raman_active": true, "kinetic_energy": "O 78%, Al 22%", "motion": "stretches Al–O"}]}, "structure": {"cell": {"a": 5.072, "b": 8.63, "c": 8.19, "beta": 94.89}, "sites": [["Ca", "2a", 0.2027, 0, 0.0306], ["Ca", "2a", 0.2625, 0.0062, 0.4693], ["Al", "2a", 0.1997, 0.6792, 0.3208], ["Al", "2a", 0.2105, 0.683, 0.7125], ["Al", "2a", 0.2857, 0.343, 0.8149], ["Al", "2a", 0.2817, 0.3528, 0.2034], ["O", "2a", 0.0591, 0.8145, 0.8369], ["O", "2a", 0.08, 0.4966, 0.7399], ["O", "2a", 0.0911, 0.1743, 0.8142], ["O", "2a", 0.0943, 0.7347, 0.5117], ["O", "2a", 0.3624, 0.5008, 0.3451], ["O", "2a", 0.3806, 0.4105, 0.0135], ["O", "2a", 0.4155, 0.8289, 0.2747], ["O", "2a", 0.4406, 0.1765, 0.2632]], "relaxed_in": "r²SCAN", "starting_structure": "a guess, made by putting other elements into another crystal's structure, and relaxing or resizing it with learned potentials"}, "ground_state": {"method": "r²SCAN", "program": "dft", "energy_above_hull_meV_per_atom": 15, "magnetic_order": "none"}, "notes_on_the_results": {"notes": ["The second strongest line, at 650 cm⁻¹, is 88% as strong as the strongest, so a small error could make them change places.", "The Born charges, as means over directions and each element's atoms, are 2.40 for Ca, 2.51 for Al and −1.86 for O. A line's dipole needn't follow from the mean Born charges, since their principal values run from −2.39 to −1.31 for O.", "The remaining notes are on the crystal's structure and ground state.", "The crystal lies 15 meV per atom above another structure of this formula, one from the Materials Project in space group P2_1/m."]}, "run_times": {"this_property": ["r²SCAN DFPT Γ-point phonons, permittivity and Born charges with their ground state (28 atoms, 36 k-points, further k-points of its own for the field's response): 78 s on 16 vCPUs (AMD EPYC)."]}}